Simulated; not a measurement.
{"material": "amorphous SiO₂/largely crystalline HfO₂ with an oxide layer of 75% Ba and 25% Sc", "family": "dipole layers between amorphous silica and largely crystalline hafnia", "design": {"dopant": "Ba", "codopant": "Sc", "share": 25}, "added_cations_1e14_per_cm2": {"Ba": 5.44, "Sc": 1.81}, "method": "Learned potentials made this structure. NEP89 quenched the two films, and PET-MAD relaxed them, and then, with every mass set to 25 u, melted the middle of the stack at 5000 K, held it at 3200 K for 4.5 ps, cooled it to 1400 K in 9 ps and then to 100 K, and relaxed it. r²SCAN at 500 eV (PAW, Γ point, dipole correction) then relaxed it for up to 12 steps, towards 0.12 eV/Å. Atoms tagged 0 stayed where the potentials put them, and those tagged 2 moved as one body. The undoped stacks' and crystalline oxides' values were calculated beforehand in the DFT code, with the same PAW files. A threshold shift is the vacuum step of a blank, which is the same stack with a layer of HfO₂, less this stack's.", "check_against_measurements": "This method missed its check: for six elements, differences between mean shifts were 0.32 V off, where 0.25 was allowed and predicting no change gives 0.44. That supports a large change's direction, and not its size. The other quantities are unchecked. No measured shift was compared for Ba. Measured with Sc alone, in other stacks: −0.05 V for a whole film of its oxide, with fixed charge taken out (Adachi et al., ECS Transactions 11(4), 157, 2007).", "limits": "There is no silicon channel, gate metal or fixed charge, and the layer was put at the interface by hand. The potentials have no explicit long-range electrostatics. PET-MAD's energies favour large dipoles more than r²SCAN's do, so it probably exaggerates differences between layers. The slab's free faces can set its gap. The melt's height is fixed by an assumed volume for each oxide, which the added thickness mostly repeats.", "note": "This is one small glass. Its step scatters from glass to glass by 0.6 to 1.2 V, depending on the layer, so only the mean of many is a prediction. A state's shares are as the DFT code divides it among the atoms, and another division would give other shares.", "zero_of_the_shifts": "The blank only adds HfO₂ to HfO₂, which should shift nothing, yet its vacuum step lies 0.26 ± 0.05 V from that of the stack with no layer, for an unknown cause. So the zero of these shifts is unsure by about that much, and those from the blank were mostly more negative than the measured ones.", "threshold_shift_of_all_cells_V": {"mean": -1.13, "standard_error": 0.088, "cells": 126, "mean_from_the_stack_with_no_layer": -0.873}, "r2SCAN": {"vacuum_step_hafnia_less_silica_eV": -0.026, "slab_gap_eV": 3.43, "highest_filled_state_shares": {"O": 0.91, "Si": 0.0, "Hf": 0.02, "Ba": 0.05, "Sc": 0.03}, "lowest_empty_state_shares": {"O": 0.69, "Si": 0.25, "Hf": 0.0, "Ba": 0.06, "Sc": 0.0}, "threshold_shift_V": -1.369, "largest_force_left_eV_per_angstrom": 0.056, "dopants": {"Ba": {"effective_coordination_number": 4.97, "oxygen_bond_angstrom": 2.653, "share_of_its_oxygens_on_Si": 0.38, "share_of_its_oxygens_on_Hf": 0.58}, "Sc": {"effective_coordination_number": 5.13, "oxygen_bond_angstrom": 2.078, "share_of_its_oxygens_on_Si": 0.08, "share_of_its_oxygens_on_Hf": 0.83}}, "Si_O_Si_bridges": 46, "oxygens_on_one_Si": 4, "O_O_bonds": 0}, "structure_from_the_learned_potentials": {"cell_angstrom": [10.5, 10.5, 30.0], "elements": "O O Si O Si O O O O O Si Si O O O O O O O Si O O Si O O O O O Si O O O O Si O Si O Si O O Si O O O Si O O O Si O Si Si Si Si Si O O O O O O O O O Si Si Si Si O Si O Si O O O Hf O O O O O O O Hf Hf O O O O O Hf Hf O O O O O O Hf Hf O O Hf O Hf O O Hf Hf O Hf Hf O O Hf O Hf O O Hf O O O O O O Hf O Hf O O Hf O O O Hf O Hf Hf O O Hf Hf O O O O Ba Sc Ba Sc O O O Ba Ba O O Ba Ba O", "tags": "11101100100001111100010011001010101110101001101101000000001100000111111121221212111222211121221111211111122112211222122221212222112211121122211211111111111111111", "positions_angstrom": [[0.289, 3.338, 11.967], [10.218, 4.841, 9.759], [1.95, 0.608, 9.727], [2.556, 7.418, 8.96], [10.439, 1.808, 11.534], [7.31, 2.122, 13.565], [2.048, 0.667, 8.133], [3.734, 3.728, 6.199], [1.672, 9.553, 10.084], [0.396, 8.59, 7.915], [4.088, 7.032, 8.61], [5.14, 9.681, 7.08], [4.251, 5.845, 7.522], [0.179, 0.756, 12.657], [3.42, 0.452, 12.987], [5.928, 3.938, 15.081], [0.206, 7.418, 10.237], [1.04, 5.662, 12.005], [7.866, 5.01, 7.81], [4.957, 4.532, 6.884], [5.914, 10.472, 8.282], [8.29, 10.461, 9.463], [1.022, 4.642, 8.773], [4.654, 8.32, 7.82], [6.619, 1.381, 10.821], [6.392, 8.878, 10.425], [7.579, 8.41, 8.111], [7.849, 2.363, 8.55], [7.26, 3.694, 14.253], [9.134, 9.117, 6.038], [7.346, 4.553, 12.878], [1.551, 3.405, 7.861], [7.142, 4.47, 10.19], [1.189, 8.236, 9.263], [6.001, 0.017, 13.017], [10.333, 6.011, 10.901], [4.52, 8.494, 12.181], [7.139, 3.821, 8.63], [2.725, 3.221, 12.326], [9.204, 5.132, 5.667], [1.614, 4.152, 11.571], [6.347, 9.361, 6.005], [3.873, 10.435, 6.407], [2.124, 4.466, 10.024], [4.553, 9.755, 13.256], [7.524, 7.031, 5.924], [6.439, 6.64, 11.862], [0.72, 1.546, 10.126], [2.306, 0.413, 6.549], [3.236, 1.234, 10.536], [7.704, 5.474, 6.262], [7.001, 9.549, 9.105], [0.225, 5.644, 6.055], [2.143, 3.384, 6.319], [7.676, 8.526, 6.486], [5.615, 3.677, 8.101], [6.231, 4.824, 5.855], [2.024, 1.841, 5.816], [4.788, 6.81, 10.025], [8.934, 2.067, 11.015], [0.423, 7.21, 5.599], [0.58, 5.734, 7.649], [1.295, 9.807, 5.884], [1.266, 4.502, 5.49], [0.193, 8.676, 6.324], [5.51, 7.74, 11.139], [7.423, 5.376, 11.519], [7.969, 1.467, 9.922], [8.897, 6.098, 11.599], [6.332, 1.488, 12.408], [4.99, 2.378, 12.384], [3.52, 1.804, 12.036], [9.173, 6.779, 22.675], [8.798, 8.967, 15.282], [7.424, 9.531, 24.448], [5.676, 8.242, 24.069], [3.933, 0.179, 20.826], [2.178, 4.259, 22.485], [3.992, 8.174, 20.527], [3.927, 1.849, 24.507], [0.33, 2.361, 16.854], [7.385, 2.916, 20.58], [1.901, 7.725, 19.193], [9.18, 3.0, 24.073], [0.425, 0.415, 22.974], [5.681, 4.25, 22.488], [0.429, 1.849, 24.502], [5.692, 0.215, 18.785], [7.883, 7.16, 17.158], [5.662, 2.688, 18.776], [9.174, 8.243, 24.067], [9.04, 9.344, 20.392], [3.921, 9.533, 24.443], [7.425, 7.091, 24.495], [3.971, 2.942, 20.589], [1.875, 2.483, 19.267], [3.916, 5.445, 20.798], [7.362, 8.161, 20.536], [7.425, 5.66, 22.969], [7.404, 1.518, 19.066], [7.458, 5.438, 20.827], [2.296, 5.24, 18.71], [5.672, 9.318, 20.275], [2.336, 0.013, 18.775], [2.294, 9.323, 20.366], [3.922, 7.093, 24.495], [3.925, 4.288, 24.44], [2.287, 4.113, 20.368], [0.441, 1.122, 18.427], [0.421, 9.534, 24.439], [3.924, 5.662, 22.969], [7.385, 6.737, 19.033], [5.702, 5.458, 18.837], [7.429, 1.847, 24.51], [3.926, 0.415, 22.981], [0.427, 4.29, 24.436], [3.945, 6.726, 18.996], [5.679, 9.501, 22.49], [2.176, 6.781, 22.671], [5.68, 2.997, 24.075], [2.178, 1.529, 22.687], [7.431, 0.189, 20.841], [5.675, 6.775, 22.678], [8.883, 10.415, 18.701], [2.173, 9.505, 22.485], [9.178, 4.254, 22.485], [2.178, 3.001, 24.071], [5.678, 1.526, 22.693], [3.905, 1.508, 19.077], [3.621, 1.724, 17.119], [9.176, 1.53, 22.689], [7.427, 0.412, 22.982], [0.413, 5.076, 20.727], [8.957, 5.141, 18.68], [7.866, 2.034, 17.179], [2.174, 8.245, 24.064], [3.718, 6.837, 17.022], [5.675, 4.059, 20.309], [0.424, 5.664, 22.963], [7.43, 4.287, 24.443], [9.169, 9.504, 22.488], [9.056, 4.103, 20.399], [0.431, 6.353, 18.37], [0.426, 7.094, 24.491], [0.291, 10.276, 16.97], [0.403, 10.312, 20.706], [4.48, 9.228, 14.749], [9.603, 0.851, 14.862], [9.301, 3.597, 17.099], [2.502, 9.128, 16.546], [9.308, 8.842, 17.128], [8.619, 3.93, 15.112], [0.375, 7.586, 16.83], [0.237, 5.047, 16.802], [5.792, 6.929, 15.715], [2.512, 3.899, 16.472], [9.536, 7.719, 19.26], [9.518, 2.493, 19.247], [9.658, 6.499, 14.836], [5.719, 1.324, 15.959], [5.668, 7.956, 18.691]]}, "structure_after_r2SCAN": {"cell_angstrom": [10.5, 10.5, 30.0], "elements": "O O Si O Si O O O O O Si Si O O O O O O O Si O O Si O O O O O Si O O O O Si O Si O Si O O Si O O O Si O O O Si O Si Si Si Si Si O O O O O O O O O Si Si Si Si O Si O Si O O O Hf O O O O O O O Hf Hf O O O O O Hf Hf O O O O O O Hf Hf O O Hf O Hf O O Hf Hf O Hf Hf O O Hf O Hf O O Hf O O O O O O Hf O Hf O O Hf O O O Hf O Hf Hf O O Hf Hf O O O O Ba Sc Ba Sc O O O Ba Ba O O Ba Ba O", "tags": "11101100100001111100010011001010101110101001101101000000001100000111111121221212111222211121221111211111122112211222122221212222112211121122211211111111111111111", "positions_angstrom": [[0.234, 3.306, 11.904], [10.201, 4.82, 9.732], [1.842, 0.612, 9.713], [2.556, 7.418, 8.96], [10.357, 1.772, 11.508], [7.24, 1.916, 13.361], [2.048, 0.667, 8.133], [3.734, 3.728, 6.199], [1.625, 9.555, 10.086], [0.396, 8.59, 7.915], [4.088, 7.032, 8.61], [5.14, 9.681, 7.08], [4.251, 5.845, 7.522], [0.183, 0.72, 12.602], [3.319, 0.367, 12.93], [5.826, 3.644, 14.913], [0.206, 7.39, 10.221], [0.98, 5.618, 12.003], [7.866, 5.01, 7.81], [4.957, 4.532, 6.884], [5.914, 10.472, 8.282], [8.301, 10.449, 9.448], [1.022, 4.642, 8.773], [4.654, 8.32, 7.82], [6.519, 1.296, 10.682], [6.416, 8.815, 10.406], [7.579, 8.41, 8.111], [7.849, 2.363, 8.55], [7.182, 3.407, 14.136], [9.134, 9.117, 6.038], [7.377, 4.471, 12.892], [1.551, 3.405, 7.861], [7.118, 4.434, 10.193], [1.189, 8.236, 9.263], [5.866, -0.132, 12.853], [10.296, 5.99, 10.877], [4.386, 8.412, 12.006], [7.139, 3.821, 8.63], [2.655, 3.192, 12.36], [9.204, 5.132, 5.667], [1.57, 4.122, 11.563], [6.347, 9.361, 6.005], [3.873, 10.435, 6.407], [2.11, 4.466, 10.031], [4.422, 9.62, 13.137], [7.524, 7.031, 5.924], [6.389, 6.57, 11.884], [0.561, 1.509, 10.046], [2.306, 0.413, 6.549], [3.096, 1.271, 10.516], [7.704, 5.474, 6.262], [7.001, 9.549, 9.105], [0.225, 5.644, 6.055], [2.143, 3.384, 6.319], [7.676, 8.526, 6.486], [5.615, 3.677, 8.101], [6.231, 4.824, 5.855], [2.024, 1.841, 5.816], [4.843, 6.733, 9.968], [8.829, 2.035, 11.057], [0.423, 7.21, 5.599], [0.58, 5.734, 7.649], [1.295, 9.807, 5.884], [1.266, 4.502, 5.49], [0.193, 8.676, 6.324], [5.508, 7.676, 11.102], [7.39, 5.317, 11.539], [7.932, 1.447, 9.901], [8.853, 6.062, 11.557], [6.205, 1.337, 12.264], [4.904, 2.281, 12.292], [3.41, 1.752, 12.031], [9.046, 5.972, 22.407], [8.655, 8.295, 15.036], [7.297, 8.725, 24.181], [5.549, 7.436, 23.801], [3.804, -0.591, 20.556], [2.051, 3.452, 22.217], [3.884, 7.42, 20.222], [3.801, 1.042, 24.24], [0.217, 1.678, 16.626], [7.249, 2.156, 20.296], [1.784, 6.967, 18.951], [9.053, 2.194, 23.805], [0.298, -0.392, 22.707], [5.555, 3.444, 22.22], [0.302, 1.042, 24.234], [5.56, -0.516, 18.51], [7.816, 6.451, 16.922], [5.536, 1.953, 18.468], [9.047, 7.437, 23.8], [8.917, 8.595, 20.129], [3.794, 8.727, 24.175], [7.298, 6.285, 24.228], [3.855, 2.187, 20.311], [1.722, 1.713, 19.078], [3.797, 4.681, 20.529], [7.236, 7.404, 20.255], [7.298, 4.853, 22.701], [7.28, 0.766, 18.799], [7.33, 4.669, 20.558], [2.202, 4.482, 18.442], [5.552, 8.565, 19.988], [2.207, -0.743, 18.508], [2.171, 8.57, 20.104], [3.796, 6.287, 24.227], [3.798, 3.482, 24.173], [2.164, 3.365, 20.108], [0.324, 0.412, 18.164], [0.294, 8.728, 24.172], [3.797, 4.856, 22.701], [7.27, 5.985, 18.772], [5.583, 4.722, 18.566], [7.303, 1.04, 24.242], [3.799, -0.392, 22.713], [0.3, 3.483, 24.168], [3.826, 5.978, 18.712], [5.552, 8.695, 22.222], [2.049, 5.975, 22.403], [5.553, 2.191, 23.808], [2.051, 0.723, 22.419], [7.303, -0.573, 20.564], [5.548, 5.969, 22.411], [8.759, 9.667, 18.43], [2.046, 8.698, 22.217], [9.051, 3.448, 22.218], [2.052, 2.194, 23.803], [5.552, 0.72, 22.426], [3.762, 0.764, 18.83], [3.41, 1.059, 16.897], [9.049, 0.723, 22.421], [7.3, -0.394, 22.714], [0.29, 4.321, 20.46], [8.838, 4.402, 18.437], [7.785, 1.34, 16.922], [2.047, 7.439, 23.796], [3.568, 6.153, 16.744], [5.548, 3.309, 20.031], [0.298, 4.858, 22.695], [7.303, 3.481, 24.176], [9.043, 8.698, 22.221], [8.928, 3.345, 20.148], [0.334, 5.65, 18.139], [0.299, 6.287, 24.223], [0.16, 9.598, 16.672], [0.28, 9.544, 20.449], [4.389, 9.019, 14.592], [9.357, 0.228, 14.697], [9.214, 2.945, 16.906], [2.38, 8.474, 16.289], [9.197, 8.15, 16.885], [8.53, 3.461, 15.005], [0.276, 6.906, 16.612], [0.158, 4.365, 16.576], [5.719, 6.537, 15.545], [2.378, 3.262, 16.165], [9.438, 6.984, 19.021], [9.403, 1.739, 19.013], [9.614, 5.868, 14.607], [5.551, 1.022, 15.783], [5.565, 7.222, 18.373]]}, "run_times": ["melt and quench of 2 cells with the learned potential PET-MAD, 64 runs (161 atoms): 2,143 to 4,355 s each on 4 vCPUs (AMD EPYC, Intel Xeon).", "r²SCAN relaxation, 127 runs (161 atoms): 105 to 1,159 s each on 16 vCPUs (AMD EPYC, Intel Xeon).", "HSE06 single point, 4 runs (161 atoms): 403 to 1,160 s each on 16 vCPUs (AMD EPYC, Intel Xeon)."]}